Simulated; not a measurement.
{"fragment": "CH2CHCHC", "formula": "C4H4", "face": "W(110)", "about": "Part of a network of reactions for the thermal atomic layer deposition of W on itself. The slab was cut from the crystal at rev-vdW-DF2's lattice (a = 3.172 Å), and is 6.7 Å thick, with its lowest 50% of atoms held. In rev-vdW-DF2's tests of this slab with Cl, CO and an adatom, a finer k-mesh than the energies' moved an energy of adsorption by up to 0.04 eV (2.1%), a wider cell (where the site was the same) by 0.010 eV (0.5%), and more held layers by 0.02 eV (0.8%), where the percentages are of those energies' mean size.", "method": "Plane-wave PAW DFT. rev-vdW-DF2 made the structures and vibrations, from starts that learned potentials proposed, and r²SCAN+rVV10, optB88-vdW and RPBE are single points on those structures. optB88-vdW is close kin to rev-vdW-DF2, so their agreement shows little, and RPBE has no dispersion, so it binds large fragments too weakly. A star marks what is adsorbed. Each fragment is alone in its cell on a clean face, where a film that grows is crowded and rough. Energies are electronic, with no zero-point energy unless they say so. The slab is W64, with its lowest 32 atoms held, in a cell of 1.14 nm² by 22.5 Å, with a dipole correction. Its k-mesh is 3×3 for structures and 3×3 for energies, which are extrapolated from a Gaussian smearing of 0.2 eV. Each energy had a search for lower electronic states. rev-vdW-DF2's also tested for a magnet, and the other methods have spin only where it found one. Free molecules and solids were relaxed in rev-vdW-DF2 too, in cells and meshes of their own, and each method has one cutoff for them and the slab. Atoms count as bonded within 1.22 times the sum of their covalent radii plus 0.1 Å, and hollows of different stacking aren't told apart. Wavenumbers are with the slab held still, so by the reduced mass the stretch of a bond to one of its atoms is too low, by up to about half where that atom is much the lighter.", "search": "The learned potential PET-MAD relaxed 112 starts, which were made by docking it at random sites. It then tried 64 changes to the lowest. Another learned potential relaxed 144 more starts. DFT relaxed 5 of the proposed structures.", "known_errors": ["Against 9 binding energies of H, O and small molecules on Ru, Rh and Ir, derived from measurements, the mean absolute error was 0.33 eV (29% of the mean size) in rev-vdW-DF2, 0.49 (43%) in r²SCAN+rVV10, 0.33 (29%) in optB88-vdW and 0.29 (25%) in RPBE. In rev-vdW-DF2, all of them were too strong. RPBE's error is mostly that of NH₃ and two alkanes, which it binds too weakly or not at all. In rev-vdW-DF2, 7 differences between them of over 0.2 eV (0.61 on average) were 25% off, and 100% had the right sign. So rev-vdW-DF2 missed our pass mark (0.2 eV and 25%, with differences under 50% off and 85% right in sign). Trends between faces are barely tested. No measured case had a halogen, a precursor or a large ligand, or was on Mo or a compound.", "A random 75 early fragments were searched again, about three times as hard and from another seed. In rev-vdW-DF2 that found a state over 0.1 eV lower (3% of a mean formation energy) in 6 of them, by at most 0.8 eV. The larger ones among them had had about 50 to 65 starts on PET-MAD, where later ones have 112."], "first_starts_that_became_something_else_on_PET-MAD": {"CH2CHCC* + H*": 1, "cyclo[CCH(CH2)CH]*": 1, "CH2CHCCH*": 1}, "formation_energy_eV": {"reaction": "4 CH4(g) → CH2CHCHC* + 6 H2(g)", "rev-vdW-DF2": 2.28, "r²SCAN+rVV10": 2.41, "optB88-vdW": 2.48, "RPBE": 3.75, "range": "1.47 eV, 54% of their mean size (0.20 eV without RPBE)", "signs": "agree"}, "in_rev-vdW-DF2": {"bonded": "C to 3 W (×2); C to 1 W; C to 2 W; H to 1 W", "bonds_to_the_slab_Å": {"C1–W(s)": [2.03, 2.22, 2.33], "C2–W(s)": [2.23], "C4–W(s)": [2.39, 2.49], "C6–W(s)": [2.36, 2.4, 2.43], "H8–W(s)": [2.02]}, "own_bonds_Å": {"C1–C2": 1.43, "C2–H3": 1.09, "C2–C4": 1.48, "C4–H5": 1.1, "C4–C6": 1.53, "C6–H7": 1.11, "C6–H8": 1.16}, "bader_charge_e": -1.67, "bader_charges_e": {"C1": -0.9, "C2": -0.15, "H3": 0.06, "C4": -0.27, "H5": 0.05, "C6": -0.51, "H7": 0.07, "H8": -0.01}, "work_function_eV": {"clean": 5.02, "with_it": 4.51}, "d_band_centre_of_the_bonded_atoms_when_clean_eV": 0.0, "largest_move_of_a_slab_atom_Å": 0.15, "wavenumbers_cm-1": "179 192 277 321 378 400 477 512 598 660 750 824 858 999 1006 1031 1175 1240 1307 1402 2289 2905 3005 3043", "poses_and_their_eV_above_it_on_the_structures_mesh": [["C to 3 W (×2); C to 1 W; C to 2 W; H to 1 W", 0.0], ["C to 4 W; C to 1 W (×2); C to 3 W; H to 1 W", 0.08], ["C to 3 W (×2); C to 1 W (×2); H to 1 W", 0.2]], "structure_Å": "C1 0.00 0.00 1.39; C2 0.68 0.94 2.21; H3 1.39 0.65 3.00; C4 0.34 2.37 2.05; H5 0.87 3.04 2.74; C6 -1.12 2.68 1.75; H7 -1.61 3.38 2.46; H8 -1.71 1.71 1.96; W(s) -0.58 -1.44 0.07; W(s) -1.54 1.11 0.03; W(s) 1.34 1.20 0.09; W(s) 0.32 3.69 0.06; W(s) -2.40 3.75 0.03"}, "run_times": ["a search for a fragment's poses with the learned potential PET-MAD (72 atoms): 287 s on 16 vCPUs (AMD EPYC).", "relaxations with a learned potential, and not DFT (72 atoms): 11 s on one shared H100.", "rev-vdW-DF2 relaxation of a slab, 6 runs (64 to 72 atoms): 78 to 531 s each on 16 vCPUs (AMD EPYC, Intel Xeon).", "rev-vdW-DF2 single point on a slab, with a search for lower electronic states, 4 runs (64 to 72 atoms): 35 to 390 s each on 16 vCPUs (AMD EPYC, Intel Xeon).", "r²SCAN+rVV10 single point on a slab, with a search for lower electronic states, 2 runs (64 to 72 atoms): 138 to 196 s each on 16 vCPUs (AMD EPYC, Intel Xeon).", "optB88-vdW single point on a slab, with a search for lower electronic states, 2 runs (64 to 72 atoms): 75 to 104 s each on 16 vCPUs (AMD EPYC, Intel Xeon).", "RPBE single point on a slab, with a search for lower electronic states, 2 runs (64 to 72 atoms): 36 to 145 s each on 16 vCPUs (AMD EPYC, Intel Xeon).", "rev-vdW-DF2 force constants of an adsorbate by finite differences in the DFT code, 2 runs (72 atoms): 656 to 993 s each on 16 vCPUs (AMD EPYC, Intel Xeon)."]}